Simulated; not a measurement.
{"title": "Diffusion of Zn through CsCl-type RuSi, by Ru vacancies", "series": ["Guests in CsCl-type RuSi, on the Ru site", "Zn in silicides, on a metal's site"], "method": "Plane-wave PAW DFT in our DFT code, in a neutral periodic cell of the ideal crystal, of fixed size, at 0 K, with no zero-point energy or spin–orbit coupling. The learned potential PET-OMat-S 1.0 proposed starting structures, and gives none of the values. r²SCAN relaxed them with quicker settings: a 2×2×2 k-mesh, a smearing of 0.2 eV, coarser grids, larger cores for a host's late metals, and plane waves that fade out around 390 eV. r²SCAN's energies are single points at those structures, on a 6×6×6 mesh (interpolated from a coarser one) with that cutoff at 450 eV and a search for lower electronic and magnetic states, and are extrapolated from a smearing of 0.1 eV to none. PBEsol, RPBE and optB86b-vdW gave single points on the coarse mesh, with spin only where r²SCAN has moments and with those structures stretched to each one's own lattice, and take r²SCAN's correction for the mesh.", "search": "The potential found 7 forms and tried 43 paths between them. r²SCAN then made 11 relaxations, screened the saddles that could matter by single points, and made 11 climbing-image elastic bands, from bent starts. No saddle's vibrations were calculated. The search allows one vacancy, within 5.3 Å of the guest, and at most one host atom on a wrong site, so it leaves out clusters of vacancies. This is diffusion through the perfect lattice, while in a real film grain boundaries are often much faster.", "definitions": "The migration barrier is the highest saddle of the lowest path found on which the guest can travel without end, over the defect's lowest form. The pair has to travel as a whole, so the vacancy must also get round the guest, or leave it and come back. A binding energy is positive where the two attract. The activation energies are the highest saddle over the lone guest on its site, with and without the cost of making the vacancy, and hold at low temperature while few guests are paired. But where a vacancy costs less than the binding energy, most guests on these sites are paired in equilibrium, so the one with equilibrium vacancies counts from the pair, and equals the migration barrier. Clusters aren't allowed for. A guest that prefers another sort of site has to pay that difference too. A removed host atom goes to a reservoir at either of two limits. Each is where the host meets that pure element (hexagonal close-packed Ru; diamond-cubic Si) or, if that comes first, where the other element's vacancies cost nothing. Each method has its own limits, which are named as in r²SCAN. These are outer bounds, which ignore antisites, the host's other compounds and any that the guest would form. A relaxation volume is by how much the defect would swell a free crystal, and directions are on the conventional cell's three axes.", "known_errors": "Against measurements, the main method's activation energies with equilibrium vacancies, taken at a pure element's chemical potential or midway between the two and not at these records' narrower limits, were 51% off on average (2.25 eV, and at worst 101% too high, for Mo in MoSi₂) for 10 cases in TiC, ZrC, NbC, NiAl, MoSi₂, TiSi₂, CoSi₂ and TiN, and 9 were too high. That misses our mark for the values. The other functionals erred alike. The cell's size and the search's limits explain a part. The rest, which wasn't tested, is probably that real samples are off stoichiometry, and diffuse by clusters of defects or along boundaries. So diffusion in a real film may be many decades faster. The barrier wasn't checked apart from the other terms. In tests, a final mesh 1.6 times as dense moved 9 barriers by 0.01 eV on average (0.4% of their size, and 0.03 eV at most), and 21 vacancies' formation energies by 0.03 eV on average (1.4% of their size, and 0.13 eV at most). Cells of twice the size moved 14 barriers by 0.09 eV on average (3.0% of their size, and 0.39 eV at most), and 12 vacancies' formation energies by 0.07 eV on average (2.3% of their size, and 0.29 eV at most). VASP in our DFT code's place moved 7 barriers by 0.01 eV on average (0.3% of their size, and 0.02 eV at most), and 4 vacancies' formation energies by 0.01 eV on average (0.3% of their size, and 0.02 eV at most). The search can miss a lower path or form. Of 53 routes that a test searched again, twice as hard and with other potentials, 4 ended with a saddle or a resting form over 0.1 eV lower, and 2 with one that much higher, by up to 23% of the barrier. Binding energies are less sure in proportion. The denser mesh moved 7 of them by 0.03 eV on average (9% of their size, and 0.06 eV at most), and the larger cells moved 10 by 0.04 eV (10%, and 0.14 eV at most).", "doubts": ["Some of these results are doubtful; see the notes after them."], "host": {"name": "CsCl-type RuSi", "structure": "CsCl type", "space_group": "Pm-3m (221)", "r²SCAN lattice constants, Å": [2.914, 2.914, 2.914], "r²SCAN bulk modulus, GPa": 279, "supercell": "108 sites, at least 12.36 Å from their images", "formation energy, eV per atom": {"r²SCAN": -0.65, "PBEsol": -0.71, "RPBE": -0.6, "optB86b-vdW": -0.59}, "r²SCAN mean Bader charges, e": {"Ru": -0.78, "Si": 0.78}, "r²SCAN chemical potentials, in eV from the pure elements'": {"Si-rich": {"Ru": -1.3, "Si": 0.0}}}, "values": {"migration barrier, eV": {"r²SCAN": 3.8, "PBEsol": 3.74, "RPBE": 3.35, "optB86b-vdW": 3.49}, "vacancy's formation energy, eV": {"against pure Ru": {"r²SCAN": 1.98, "PBEsol": 2.03, "RPBE": 1.86, "optB86b-vdW": 1.89}, "Ru-rich (where Si vacancies cost nothing)": {"PBEsol": 1.52, "RPBE": 1.13, "optB86b-vdW": 1.31}, "Si-rich": {"r²SCAN": 0.68, "PBEsol": 0.6, "RPBE": 0.66, "optB86b-vdW": 0.71}}, "activation energy with equilibrium vacancies, eV": {"Ru-rich (where Si vacancies cost nothing)": {"r²SCAN": 4.54, "PBEsol": 5.07, "RPBE": 4.3, "optB86b-vdW": 4.62}, "Si-rich": {"r²SCAN": 4.27, "PBEsol": 4.15, "RPBE": 3.83, "optB86b-vdW": 4.02}}, "binding energy of the lowest pair, eV": {"r²SCAN": 0.21, "PBEsol": 0.19, "RPBE": 0.17, "optB86b-vdW": 0.18}, "activation energy at a fixed concentration of vacancies, eV": {"r²SCAN": 3.58, "PBEsol": 3.55, "RPBE": 3.17, "optB86b-vdW": 3.31}, "r²SCAN binding energy of a pair 5.05 Å apart, eV": 0.16, "the path's highest hop that moves the guest": {"in which": "an atom of Si moves 2.4 Å and the guest moves 2.24 Å", "its top over the lowest pair, eV": {"r²SCAN": 1.14, "PBEsol": 1.13, "RPBE": 1.06, "optB86b-vdW": 1.09}}, "directions": "That barrier is for travel in all three dimensions."}, "rates": {"about": "Each is log₁₀ of a rate in s⁻¹, as ν exp(−E/kT) with that functional's energy. ν is 4.5 THz, the frequency in a sine-shaped well of the limiting hop's r²SCAN height, length and mass. That leaves out the entropy and the number of equivalent hops, which can add two or more decades, and an error of 0.1 eV is 0.75 decades at 400 °C.", "one pair's passages over the highest saddle": {"100 °C": {"r²SCAN": -38.7, "PBEsol": -37.9, "RPBE": -32.5, "optB86b-vdW": -34.4}, "400 °C": {"r²SCAN": -15.8, "PBEsol": -15.4, "RPBE": -12.4, "optB86b-vdW": -13.5}, "800 °C": {"r²SCAN": -5.2, "PBEsol": -4.9, "RPBE": -3.1, "optB86b-vdW": -3.7}}}, "the lowest form, in r²SCAN": {"form": "The guest is on a site of Ru, 0.01 Å from its centre. Empty site: Ru (4.1 Å from the guest).", "guest's nearest atoms' distances, Å": {"Si": [2.56, 2.56, 2.56, 2.56, 2.58, 2.58, 2.6, 2.6], "Ru": [2.86, 2.86, 2.91, 2.91, 2.91, 2.91]}, "guest's Bader charge, e": 0.34, "guest's Bader volume, Å³": 10.5, "guest's moment, μB": 0.0, "relaxation volume, Å³": -3.0, "atoms around the guest (x y z from it, Å)": "Si 1.47 -1.48 -1.49; Si -1.49 -1.48 1.47; Si 1.47 1.48 -1.49; Si -1.49 1.48 1.47; Si -1.50 -1.47 -1.50; Si -1.50 1.48 -1.50; Si 1.57 -1.37 1.56; Si 1.57 1.37 1.56; Ru -0.01 -2.86 -0.01; Ru -0.01 2.86 -0.01; Ru -2.91 0.00 -0.02; Ru -0.01 0.00 -2.91; Ru 2.91 0.00 -0.03; Ru -0.02 0.00 2.91"}, "the highest saddle, in r²SCAN": {"on a hop in which": "an atom of Ru moves 2.9 Å", "that atom's nearest atoms' distances, Å": {"Si": [2.18, 2.18, 2.4, 2.41], "Zn": [2.77]}, "guest's nearest atoms' distances, Å": {"Si": [2.57, 2.58, 2.59, 2.59, 2.6, 2.6, 2.62, 2.63], "Ru": [2.77, 2.82, 2.88, 2.92, 2.99, 3.02]}, "guest's Bader charge, e": 0.33, "guest's Bader volume, Å³": 10.9, "guest's moment, μB": 0.0, "relaxation volume, Å³": 6.0, "atoms around the guest (x y z from it, Å)": "Si 1.43 -1.79 1.17; Si 1.42 1.81 1.16; Si -1.54 -1.49 1.46; Si -1.53 1.50 1.46; Si 1.43 -1.49 -1.58; Si 1.43 1.51 -1.57; Si -1.51 -1.49 -1.55; Si -1.50 1.51 -1.55; Ru 1.39 0.01 2.40; Ru -2.82 0.01 -0.01; Ru 2.88 0.01 -0.12; Ru -0.04 0.01 -2.92; Ru -0.07 -2.99 -0.13; Ru -0.07 3.01 -0.14"}, "path": {"about": "Energies here are r²SCAN's with the quicker settings, over form A, which is the lowest with the final ones. These hops can be repeated without end, and each round advances the guest by 2.91 Å along [0 0 1] on average.", "forms": {"A": {"energy, eV": 0.0, "form": "The guest is on a site of Ru, 0.01 Å from its centre. Empty site: Ru (4.1 Å from the guest)."}, "B": {"energy, eV": 0.25, "form": "The guest is on a site of Ru, 0.06 Å from its centre. Empty site: Ru (3.0 Å from the guest)."}, "C": {"energy, eV": 0.85, "form": "The guest is on a site of Si, 0.28 Å from its centre. Empty or shared site: Ru (2.2 Å from the guest). An atom of Si (2.7 Å from the guest) stands on a site of Ru."}}, "hops": [{"from": "A", "to": "B", "in which": "an atom of Ru moves 2.9 Å", "top, eV": 3.54}, {"from": "B", "to": "A", "in which": "an atom of Ru moves 2.9 Å", "top, eV": 3.54}, {"from": "A", "to": "C", "in which": "an atom of Si moves 2.4 Å and the guest moves 2.24 Å", "top, eV": 1.1}, {"from": "C", "to": "C", "in which": "an atom of Si moves 2.39 Å and an atom of Si moves 2.39 Å", "top, eV": 1.35}, {"from": "C", "to": "A", "in which": "an atom of Si moves 2.4 Å and the guest moves 2.24 Å", "top, eV": 1.1}]}, "notes_on_the_results": {"doubts": ["A host atom's hop limits the path, and atoms can take wrong sites well under its top. Cycles with two host atoms on wrong sites weren't tried, so the barrier is an upper bound."]}, "run_times": ["r²SCAN relaxation of the perfect supercell, in our DFT code (108 atoms): 90 s on 16 vCPUs (Intel Xeon).", "r²SCAN single points at the full cutoff, on the fine mesh with a search for lower electronic states, and on the coarse mesh, in our DFT code, 8 runs (107 to 108 atoms): 38 to 54 s each on one H100.", "single points in PBEsol, RPBE, optB86b-vdW, in our DFT code, 4 runs (107 to 108 atoms): 10 to 27 s each on one H100.", "relaxations of a reference crystal or molecule in each functional, in our DFT code, 8 runs (2 to 8 atoms): 6 to 14 s each on 8 vCPUs (AMD EPYC).", "a search for forms and paths with the learned potential PET-OMat-S 1.0, which only proposes structures (107 atoms): 485 s on 8 vCPUs (Intel Xeon).", "a stretch of the search for the lowest path, which is many r²SCAN relaxations and elastic bands, in our DFT code (107 atoms): 169 s on one H100.", "a search for single sites' forms with the learned potential PET-OMat-S 1.0, which only proposes structures, 2 runs (107 to 108 atoms): 43 to 286 s each on 4 vCPUs (AMD EPYC, Intel Xeon).", "r²SCAN relaxations of one site, in our DFT code, 2 runs (107 to 108 atoms): 37 to 47 s each on 8 vCPUs (AMD EPYC)."]}